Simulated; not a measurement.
{"material": "amorphous SiO₂/largely crystalline HfO₂ with an oxide layer of 50% Ca and 50% Zr", "family": "dipole layers between amorphous silica and largely crystalline hafnia", "design": {"dopant": "Zr", "codopant": "Ca", "share": 50}, "added_cations_1e14_per_cm2": {"Ca": 3.63, "Zr": 3.63}, "method": "Learned potentials made this structure. NEP89 quenched the two films, and PET-MAD relaxed them, and then, with every mass set to 25 u, melted the middle of the stack at 5000 K, held it at 3200 K for 4.5 ps, cooled it to 1400 K in 9 ps and then to 100 K, and relaxed it. r²SCAN at 500 eV (PAW, Γ point, dipole correction) then relaxed it for up to 12 steps, towards 0.12 eV/Å. Atoms tagged 0 stayed where the potentials put them, and those tagged 2 moved as one body. The undoped stacks' and crystalline oxides' values were calculated beforehand in the DFT code, with the same PAW files. A threshold shift is the vacuum step of a blank, which is the same stack with a layer of HfO₂, less this stack's.", "check_against_measurements": "This method missed its check: for six elements, differences between mean shifts were 0.32 V off, where 0.25 was allowed and predicting no change gives 0.44. That supports a large change's direction, and not its size. The other quantities are unchecked. No measured shift was compared for Ca. No measured shift was compared for Zr.", "limits": "There is no silicon channel, gate metal or fixed charge, and the layer was put at the interface by hand. The potentials have no explicit long-range electrostatics. PET-MAD's energies favour large dipoles more than r²SCAN's do, so it probably exaggerates differences between layers. The slab's free faces can set its gap. The melt's height is fixed by an assumed volume for each oxide, which the added thickness mostly repeats.", "note": "This is one small glass. Its step scatters from glass to glass by 0.6 to 1.2 V, depending on the layer, so only the mean of many is a prediction. A state's shares are as the DFT code divides it among the atoms, and another division would give other shares.", "zero_of_the_shifts": "The blank only adds HfO₂ to HfO₂, which should shift nothing, yet its vacuum step lies 0.26 ± 0.05 V from that of the stack with no layer, for an unknown cause. So the zero of these shifts is unsure by about that much, and those from the blank were mostly more negative than the measured ones.", "threshold_shift_of_all_cells_V": {"mean": -0.482, "standard_error": 0.075, "cells": 127, "mean_from_the_stack_with_no_layer": -0.213}, "r2SCAN": {"vacuum_step_hafnia_less_silica_eV": -0.731, "slab_gap_eV": 4.461, "highest_filled_state_shares": {"O": 0.95, "Si": 0.0, "Hf": 0.04, "Ca": 0.0, "Zr": 0.0}, "lowest_empty_state_shares": {"O": 0.5, "Si": 0.05, "Hf": 0.06, "Ca": 0.06, "Zr": 0.33}, "threshold_shift_V": -0.371, "largest_force_left_eV_per_angstrom": 0.117, "dopants": {"Ca": {"effective_coordination_number": 4.98, "oxygen_bond_angstrom": 2.355, "share_of_its_oxygens_on_Si": 0.33, "share_of_its_oxygens_on_Hf": 0.61}, "Zr": {"effective_coordination_number": 5.66, "oxygen_bond_angstrom": 2.106, "share_of_its_oxygens_on_Si": 0.23, "share_of_its_oxygens_on_Hf": 0.73}}, "Si_O_Si_bridges": 45, "oxygens_on_one_Si": 6, "O_O_bonds": 0}, "structure_from_the_learned_potentials": {"cell_angstrom": [10.5, 10.5, 29.0], "elements": "O Si O Si O O Si Si O Si O Si O O O O Si O O O O Si Si O O O Si O O O O O Si O O O O Si O O O O Si O O Si Si Si O O O Si O O Si O O O O O O Si Si O O O O O Si Si Si Si O O O O O Hf O Hf O Hf O O O O Hf O O O Hf O O O Hf Hf O O O O O Hf O O O Hf O O O O O Hf Hf Hf Hf Hf Hf O O Hf O O O O Hf Hf O Hf O O Hf O Hf O O O O Hf Hf Hf O O O O O O Ca Zr O Zr Ca O Ca O O O O Ca Zr Zr O O O O", "tags": "11000111100000111010100001100110101010001001010000001100100111111111110012121112111122121221121111122122122212211212212221221212222211112212121111111111111111111111", "positions_angstrom": [[2.029, 7.614, 14.007], [6.633, 1.748, 12.778], [5.775, 4.204, 5.717], [0.482, 7.724, 6.36], [7.397, 4.171, 7.727], [2.835, 3.676, 10.126], [5.709, 10.003, 11.263], [1.648, 8.226, 12.559], [6.684, 3.319, 12.321], [7.151, 4.893, 6.28], [1.87, 5.605, 8.596], [2.647, 4.184, 8.606], [4.549, 8.046, 6.618], [10.038, 4.964, 7.592], [6.881, 2.62, 9.801], [8.997, 3.24, 11.117], [6.44, 6.501, 9.996], [0.224, 9.252, 5.816], [7.607, 7.631, 9.845], [6.677, 8.81, 7.731], [6.9, 10.091, 10.156], [1.114, 0.074, 6.268], [10.056, 5.0, 5.96], [2.691, 8.866, 8.521], [0.391, 0.531, 7.637], [0.38, 7.291, 12.142], [2.613, 3.622, 11.737], [0.072, 7.45, 7.936], [1.223, 1.496, 5.487], [10.237, 5.809, 10.113], [0.087, 1.327, 12.288], [8.544, 4.627, 5.456], [2.878, 9.275, 10.081], [0.797, 4.043, 5.48], [2.44, 2.002, 12.109], [3.434, 2.932, 5.772], [6.048, 8.978, 12.504], [5.918, 7.465, 7.249], [4.088, 4.281, 7.87], [10.306, 6.548, 5.478], [0.175, 5.925, 17.684], [8.363, 1.619, 7.822], [0.286, 5.98, 8.616], [1.252, 4.635, 12.024], [2.669, 10.062, 6.322], [7.434, 3.674, 10.916], [9.507, 0.617, 8.444], [7.537, 9.067, 9.077], [5.611, 6.534, 8.542], [2.092, 7.518, 6.308], [8.942, 9.605, 8.549], [4.738, 3.371, 6.674], [8.063, 1.091, 12.285], [9.704, 1.044, 9.979], [7.131, 2.637, 8.211], [1.788, 3.089, 7.734], [9.251, 5.369, 12.596], [5.706, 2.26, 7.444], [6.842, 6.506, 6.312], [3.673, 4.148, 12.766], [4.42, 9.657, 10.365], [9.3, 1.67, 11.396], [5.824, 7.352, 12.868], [7.208, 5.127, 10.326], [5.569, 6.751, 11.354], [2.566, 8.121, 11.197], [5.483, 0.939, 11.975], [1.903, 0.054, 10.408], [1.531, 0.689, 11.869], [0.051, 5.738, 11.706], [1.808, 2.898, 6.096], [3.081, 8.616, 6.956], [2.104, 2.934, 19.486], [2.082, 9.134, 23.54], [6.579, 0.939, 17.616], [5.582, 9.132, 23.536], [5.559, 0.337, 19.851], [0.338, 7.064, 19.422], [2.058, 8.189, 19.566], [3.833, 2.734, 23.102], [0.514, 0.583, 17.845], [3.836, 1.738, 19.425], [8.81, 0.558, 16.279], [7.393, 5.724, 17.906], [3.835, 4.204, 21.711], [7.334, 4.203, 21.72], [5.658, 4.332, 18.151], [2.091, 6.691, 23.484], [5.603, 8.157, 19.444], [0.332, 4.207, 21.723], [7.331, 2.73, 23.106], [2.511, 6.412, 16.212], [3.73, 0.456, 17.789], [9.081, 6.69, 23.491], [3.836, 6.946, 19.397], [9.167, 9.778, 17.959], [6.448, 1.538, 14.366], [5.792, 3.524, 16.198], [2.044, 5.653, 19.743], [2.086, 3.883, 23.532], [7.336, 1.478, 21.52], [5.507, 9.644, 17.962], [3.84, 6.732, 21.526], [0.324, 1.481, 21.525], [9.164, 5.642, 19.899], [5.585, 5.321, 22.008], [0.33, 9.452, 21.726], [7.335, 6.73, 21.529], [0.266, 8.492, 17.727], [3.831, 9.452, 21.719], [9.08, 3.881, 23.54], [9.123, 4.454, 18.304], [0.39, 1.881, 19.434], [3.833, 7.983, 23.113], [2.093, 9.645, 18.117], [0.332, 7.986, 23.12], [9.082, 5.322, 22.016], [5.61, 2.932, 19.673], [5.583, 1.438, 23.472], [7.332, 7.982, 23.116], [3.831, 1.477, 21.52], [8.95, 0.372, 19.636], [7.334, 9.45, 21.722], [5.584, 6.688, 23.486], [0.646, 7.273, 15.979], [0.33, 2.734, 23.11], [5.645, 5.652, 19.893], [5.583, 0.066, 22.003], [0.334, 6.733, 21.534], [9.08, 9.134, 23.544], [2.08, 0.07, 22.009], [5.58, 3.88, 23.533], [7.336, 7.114, 19.384], [5.275, 9.267, 15.909], [4.03, 5.561, 17.956], [9.133, 2.926, 19.755], [2.08, 1.442, 23.477], [9.08, 0.07, 22.01], [7.264, 1.764, 19.444], [2.085, 5.323, 22.01], [2.108, 0.39, 19.877], [9.078, 1.439, 23.483], [2.184, 3.393, 15.946], [7.406, 8.781, 17.654], [3.787, 8.336, 17.771], [0.247, 3.3, 17.83], [2.453, 5.178, 14.26], [7.376, 2.263, 16.064], [3.924, 3.101, 17.882], [3.627, 8.052, 15.564], [4.088, 2.112, 15.888], [8.724, 3.736, 15.543], [0.2, 2.085, 15.968], [0.253, 5.604, 14.872], [4.583, 7.231, 13.902], [7.138, 6.904, 13.729], [9.183, 7.528, 15.416], [7.39, 8.927, 15.111], [2.24, 4.325, 17.785], [8.818, 5.668, 14.49], [9.082, 8.171, 19.535], [1.996, 9.16, 16.042], [7.552, 3.198, 17.969], [1.563, 9.86, 12.841]]}, "structure_after_r2SCAN": {"cell_angstrom": [10.5, 10.5, 29.0], "elements": "O Si O Si O O Si Si O Si O Si O O O O Si O O O O Si Si O O O Si O O O O O Si O O O O Si O O O O Si O O Si Si Si O O O Si O O Si O O O O O O Si Si O O O O O Si Si Si Si O O O O O Hf O Hf O Hf O O O O Hf O O O Hf O O O Hf Hf O O O O O Hf O O O Hf O O O O O Hf Hf Hf Hf Hf Hf O O Hf O O O O Hf Hf O Hf O O Hf O Hf O O O O Hf Hf Hf O O O O O O Ca Zr O Zr Ca O Ca O O O O Ca Zr Zr O O O O", "tags": "11000111100000111010100001100110101010001001010000001100100111111111110012121112111122121221121111122122122212211212212221221212222211112212121111111111111111111111", "positions_angstrom": [[2.196, 8.065, 13.792], [6.652, 1.928, 12.68], [5.775, 4.204, 5.717], [0.482, 7.724, 6.36], [7.397, 4.171, 7.727], [2.876, 3.701, 10.139], [5.687, 10.209, 11.114], [1.637, 8.472, 12.359], [6.718, 3.491, 12.236], [7.151, 4.893, 6.28], [1.87, 5.605, 8.596], [2.647, 4.184, 8.606], [4.549, 8.046, 6.618], [10.038, 4.964, 7.592], [6.853, 2.66, 9.789], [9.002, 3.364, 10.947], [6.423, 6.559, 9.984], [0.224, 9.252, 5.816], [7.603, 7.672, 9.871], [6.677, 8.81, 7.731], [6.946, 10.178, 10.095], [1.114, 0.074, 6.268], [10.056, 5.0, 5.96], [2.691, 8.866, 8.521], [0.391, 0.531, 7.637], [0.524, 7.377, 11.948], [2.678, 3.68, 11.76], [0.072, 7.45, 7.936], [1.223, 1.496, 5.487], [10.235, 5.797, 10.089], [0.147, 1.728, 12.163], [8.544, 4.627, 5.456], [2.918, 9.534, 9.966], [0.797, 4.043, 5.48], [2.522, 2.067, 12.159], [3.434, 2.932, 5.772], [5.872, 9.164, 12.344], [5.918, 7.465, 7.249], [4.088, 4.281, 7.87], [10.306, 6.548, 5.478], [0.277, 6.74, 17.249], [8.363, 1.619, 7.822], [0.286, 5.98, 8.616], [1.359, 4.75, 11.998], [2.669, 10.062, 6.322], [7.441, 3.78, 10.819], [9.507, 0.617, 8.444], [7.537, 9.067, 9.077], [5.611, 6.534, 8.542], [2.092, 7.518, 6.308], [8.942, 9.605, 8.549], [4.738, 3.371, 6.674], [8.101, 1.246, 12.256], [9.71, 1.046, 9.979], [7.131, 2.637, 8.211], [1.788, 3.089, 7.734], [9.291, 5.513, 12.504], [5.706, 2.26, 7.444], [6.842, 6.506, 6.312], [3.764, 4.164, 12.804], [4.452, 9.977, 10.118], [9.307, 1.825, 11.314], [5.858, 7.55, 12.776], [7.219, 5.208, 10.226], [5.555, 6.824, 11.323], [2.692, 8.433, 11.132], [5.52, 1.136, 11.852], [1.95, 0.322, 10.269], [1.484, 0.9, 11.736], [0.116, 5.811, 11.66], [1.808, 2.898, 6.096], [3.081, 8.616, 6.956], [2.462, 3.711, 19.012], [2.393, 9.929, 23.035], [6.972, 1.597, 17.195], [5.893, 9.927, 23.031], [5.866, 1.104, 19.365], [0.587, 7.866, 18.94], [2.3, 8.971, 19.102], [4.144, 3.529, 22.598], [0.817, 1.379, 17.343], [4.154, 2.526, 18.882], [9.126, 1.274, 15.759], [7.715, 6.464, 17.338], [4.146, 4.999, 21.207], [7.645, 4.998, 21.216], [5.981, 5.091, 17.602], [2.402, 7.486, 22.98], [5.93, 8.911, 18.977], [0.643, 5.002, 21.219], [7.643, 3.525, 22.602], [2.575, 6.94, 16.022], [4.064, 1.181, 17.296], [9.393, 7.485, 22.987], [4.148, 7.676, 18.915], [9.446, 10.571, 17.479], [6.451, 1.84, 14.26], [6.172, 4.277, 15.632], [2.399, 6.423, 19.182], [2.397, 4.678, 23.027], [7.647, 2.272, 21.016], [5.8, 10.351, 17.513], [4.152, 7.527, 21.021], [0.636, 2.276, 21.021], [9.409, 6.418, 19.413], [5.896, 6.116, 21.504], [0.641, 10.247, 21.222], [7.646, 7.525, 21.025], [0.525, 9.295, 17.249], [4.142, 10.247, 21.215], [9.391, 4.676, 23.035], [9.415, 5.179, 17.828], [0.735, 2.675, 18.942], [4.145, 8.778, 22.608], [2.374, 10.418, 17.657], [0.643, 8.78, 22.615], [9.393, 6.117, 21.511], [5.893, 3.696, 19.148], [5.895, 2.233, 22.967], [7.644, 8.777, 22.612], [4.142, 2.272, 21.016], [9.268, 1.153, 19.16], [7.646, 10.244, 21.217], [5.895, 7.483, 22.981], [0.822, 7.962, 15.574], [0.642, 3.529, 22.605], [5.962, 6.4, 19.38], [5.894, 0.861, 21.498], [0.645, 7.528, 21.03], [9.391, 9.928, 23.039], [2.392, 0.864, 21.504], [5.891, 4.675, 23.028], [7.659, 7.857, 18.855], [5.557, 9.667, 15.511], [4.501, 6.449, 17.334], [9.453, 3.694, 19.275], [2.392, 2.237, 22.972], [9.392, 0.865, 21.505], [7.563, 2.521, 18.989], [2.396, 6.118, 21.505], [2.412, 1.178, 19.373], [9.39, 2.234, 22.978], [2.417, 4.14, 15.469], [7.72, 9.5, 17.176], [4.047, 9.097, 17.417], [0.606, 4.118, 17.386], [2.654, 5.783, 13.917], [7.649, 2.877, 15.69], [4.241, 3.909, 17.304], [3.901, 8.502, 15.375], [4.361, 3.101, 15.037], [9.066, 4.344, 15.313], [0.489, 2.895, 15.486], [0.422, 6.215, 14.539], [4.663, 7.282, 13.819], [7.272, 7.316, 13.517], [9.406, 8.204, 14.974], [7.641, 9.555, 14.694], [2.567, 5.12, 17.276], [8.973, 6.219, 14.332], [9.365, 8.965, 19.076], [2.347, 9.749, 15.619], [7.824, 3.913, 17.513], [1.214, 10.033, 12.564]]}, "run_times": ["melt and quench of 2 cells with the learned potential PET-MAD, 64 runs (164 atoms): 1,963 to 5,732 s each on 4 vCPUs (AMD EPYC, Intel Xeon).", "r²SCAN relaxation, 127 runs (164 atoms): 104 to 916 s each on 16 vCPUs (AMD EPYC, Intel Xeon).", "HSE06 single point, 4 runs (164 atoms): 477 to 692 s each on 16 vCPUs (AMD EPYC, Intel Xeon)."]}